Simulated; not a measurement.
{"fragment": "AlH2(CH3)", "formula": "AlCH5", "face": "γ-TiAl(110)", "about": "Part of a network of reactions for the thermal atomic layer deposition of TiAl on itself. The slab was cut from the crystal at rev-vdW-DF2's lattice (a = 2.808, c = 4.064 Å), and is 8.4 Å thick, with its lowest 57% of atoms held and Al outermost. Its indices are those of the usual four-atom cell, whose a is √2 times that one. In rev-vdW-DF2 it had the lowest surface energy, by only 1 to 3%, of 8 endings of 5 low-index faces that aren't polar, each in its smallest cell, at chemical potentials midway between those of the film's equilibria with its two neighbouring solids. In rev-vdW-DF2's tests of this slab with Cl, CO and an adatom, a finer k-mesh than the energies' moved an energy of adsorption by up to 0.02 eV (1.3%), a wider cell (where the site was the same) by 0.02 eV (1.4%), and more held layers by 0.09 eV (6.0%), where the percentages are of those energies' mean size. The film is taken to be this form of the crystal, though it may grow in another, or be amorphous. The clean slab has no moment in rev-vdW-DF2, but r²SCAN+rVV10 has a magnetic state that is 5 meV an atom lower, which isn't used.", "method": "Plane-wave PAW DFT. rev-vdW-DF2 made the structures and vibrations, from starts that learned potentials proposed, and r²SCAN+rVV10, optB88-vdW and RPBE are single points on those structures. optB88-vdW is close kin to rev-vdW-DF2, so their agreement shows little, and RPBE has no dispersion, so it binds large fragments too weakly. A star marks what is adsorbed. Each fragment is alone in its cell on a clean face, where a film that grows is crowded and rough. Energies are electronic, with no zero-point energy unless they say so. The slab is Al48Ti36, with its lowest 48 atoms held, in a cell of 1.37 nm² by 25 Å, with a dipole correction. Its k-mesh is 2×2 shifted for structures and 3×3 for energies, which are extrapolated from a Gaussian smearing of 0.2 eV. Each energy had a search for lower electronic states. rev-vdW-DF2's also tested for a magnet, and the other methods have spin only where it found one. Free molecules and solids were relaxed in rev-vdW-DF2 too, in cells and meshes of their own, and each method has one cutoff for them and the slab. Atoms count as bonded within 1.22 times the sum of their covalent radii plus 0.1 Å, and hollows of different stacking aren't told apart. Wavenumbers are with the slab held still, so by the reduced mass the stretch of a bond to one of its atoms is too low, by up to about half where that atom is much the lighter.", "search": "The learned potential PET-MAD relaxed 40 starts, which were made by docking it at random sites. It then tried 16 changes to the lowest. Another learned potential relaxed 96 more starts. DFT relaxed 5 of the proposed structures.", "known_errors": ["Against 9 binding energies of H, O and small molecules on Ru, Rh and Ir, derived from measurements, the mean absolute error was 0.33 eV (29% of the mean size) in rev-vdW-DF2, 0.49 (43%) in r²SCAN+rVV10, 0.33 (29%) in optB88-vdW and 0.29 (25%) in RPBE. In rev-vdW-DF2, all of them were too strong. RPBE's error is mostly that of NH₃ and two alkanes, which it binds too weakly or not at all. In rev-vdW-DF2, 7 differences between them of over 0.2 eV (0.61 on average) were 25% off, and 100% had the right sign. So rev-vdW-DF2 missed our pass mark (0.2 eV and 25%, with differences under 50% off and 85% right in sign). Trends between faces are barely tested. No measured case had a halogen, a precursor or a large ligand, or was on Mo or a compound.", "In all 26 whole reactions that were checked against tabulated enthalpies (of metal halides, carbonyls and RuO₄), all four methods put the way from the gaseous precursor to the film too far uphill, by a mean 1.6 to 1.9 eV a molecule (47% to 57% of the mean size). Their spread doesn't show this error, and how it's shared among the steps is unknown.", "A random 75 early fragments were searched again, about three times as hard and from another seed. In rev-vdW-DF2 that found a state over 0.1 eV lower (3% of a mean formation energy) in 6 of them, by at most 0.8 eV. The larger ones among them had had about 50 to 65 starts on PET-MAD, where later ones have 112."], "first_starts_that_became_something_else_on_PET-MAD": {"AlH(CH3)* + H*": 10, "Al(CH3)* + 2 H*": 7}, "adsorption_energy_eV": {"reaction": "AlH2(CH3)(g) → AlH2(CH3)*", "rev-vdW-DF2": -2.03, "r²SCAN+rVV10": -2.29, "optB88-vdW": -1.94, "RPBE": -1.5, "range": "0.79 eV, 41% of their mean size (0.35 eV without RPBE)", "signs": "agree"}, "formation_energy_eV": {"reaction": "Al(solid) + CH4(g) + 0.5 H2(g) → AlH2(CH3)*", "rev-vdW-DF2": -0.45, "r²SCAN+rVV10": -0.54, "optB88-vdW": -0.54, "RPBE": 0.05, "range": "0.59 eV, 149% of their mean size (0.09 eV without RPBE)", "signs": "differ, but only by RPBE's"}, "desorption": {"about": "Whole, by detailed balance with an ideal gas, assuming that every collision sticks with no barrier, on 15 sites a nm². It may react sooner. The adsorbate's atoms vibrate harmonically on a rigid slab, with imaginary modes and those under 50 cm⁻¹ raised to that, which understates the entropy of what is loosely bound.", "°C": [200, 300, 400], "rev-vdW-DF2_zero_point_change_on_adsorbing_eV": 0.05, "free_energy_of_adsorption_at_10_Pa_eV": {"rev-vdW-DF2": [-0.74, -0.48, -0.23], "r²SCAN+rVV10": [-1.0, -0.74, -0.48], "optB88-vdW": [-0.65, -0.39, -0.14], "RPBE": [-0.21, 0.05, 0.31]}, "log10_rate_constant_per_s": {"rev-vdW-DF2": [-3.8, -0.2, 2.3], "r²SCAN+rVV10": [-6.5, -2.4, 0.4], "optB88-vdW": [-2.9, 0.6, 3.0], "RPBE": [1.9, 4.5, 6.3], "range": [8.4, 6.9, 5.9], "range_without_RPBE": [3.6, 3.0, 2.6]}}, "in_rev-vdW-DF2": {"bonded": "Al to 2 Al and 2 Ti; H to 1 Al; H to 1 Al and 1 Ti", "bonds_to_the_slab_Å": {"Al1–Al(s)": [2.56, 2.71], "Al1–Ti(s)": [2.77, 2.93], "H6–Al(s)": [1.71], "H7–Ti(s)": [1.88], "H7–Al(s)": [1.96]}, "own_bonds_Å": {"Al1–C2": 1.97, "C2–H3": 1.1, "C2–H4": 1.1, "C2–H5": 1.1, "Al1–H6": 1.82, "Al1–H7": 1.93}, "bader_charge_e": -1.16, "bader_charges_e": {"Al1": 1.23, "C2": -0.71, "H3": 0.0, "H4": -0.01, "H5": 0.0, "H6": -0.89, "H7": -0.78}, "work_function_eV": {"clean": 4.29, "with_it": 4.27}, "d_band_centre_of_the_bonded_atoms_when_clean_eV": 1.13, "largest_move_of_a_slab_atom_Å": 0.41, "wavenumbers_cm-1": "49 81 105 120 202 246 562 577 618 627 649 693 1041 1169 1236 1391 1397 1428 2929 3004 3010", "poses_and_their_eV_above_it_on_the_structures_mesh": [["Al to 2 Al and 2 Ti; H to 1 Al; H to 1 Al and 1 Ti", 0.0], ["Al to 2 Al and 2 Ti; H to 1 Al and 1 Ti; H to 1 Al", 0.0], ["Al to 4 Al and 1 Ti; H to 1 Al (×2)", 0.08]], "structure_Å": "Al1 0.00 0.00 1.32; C2 0.70 -0.05 3.16; H3 0.34 -0.95 3.68; H4 1.80 -0.05 3.20; H5 0.34 0.82 3.73; H6 -1.77 0.00 1.77; H7 -0.45 1.74 0.62; Ti(s) 0.11 -1.44 -1.23; Ti(s) 0.07 1.29 -1.13; Al(s) 2.35 -0.08 -0.04; Al(s) -2.27 -0.17 0.15; Al(s) -2.01 2.74 -0.02"}, "run_times": ["a search for a fragment's poses with the learned potential PET-MAD (91 atoms): 185 s on 16 vCPUs (AMD EPYC).", "relaxations with a learned potential, and not DFT (91 atoms): 11 s on one shared H100.", "rev-vdW-DF2 relaxation of a slab, 6 runs (84 to 91 atoms): 24 to 584 s each on 16 vCPUs (AMD EPYC, Intel Xeon).", "rev-vdW-DF2 single point on a slab, with a search for lower electronic states, 4 runs (84 to 91 atoms): 22 to 895 s each on 16 vCPUs (AMD EPYC, Intel Xeon).", "r²SCAN+rVV10 single point on a slab, with a search for lower electronic states, 2 runs (84 to 91 atoms): 85 to 202 s each on 16 vCPUs (AMD EPYC, Intel Xeon).", "optB88-vdW single point on a slab, with a search for lower electronic states, 2 runs (84 to 91 atoms): 33 to 35 s each on 16 vCPUs (AMD EPYC).", "RPBE single point on a slab, with a search for lower electronic states, 2 runs (84 to 91 atoms): 26 to 37 s each on 16 vCPUs (AMD EPYC).", "rev-vdW-DF2 force constants of an adsorbate by finite differences in the DFT code, 2 runs (91 atoms): 252 to 545 s each on 16 vCPUs (AMD EPYC)."]}